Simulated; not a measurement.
{"material": "amorphous GeO₂", "defect": "N in place of O", "method": "These results are calculated by density functional theory, in the hybrid HSE06 unless a key names another functional. The film is modelled by 6 periodic cells, with no surface, which were chosen from 11 for a low energy and a wide gap. First the learned potential PET-MAD-S 1.6 quenched them from the melt at about 60 K/ps, with springs to keep hot anions from pairing. r²SCAN then aged each by keeping whichever of over 100 local disturbances lowered it, and r²SCAN+rVV10 relaxed it to zero stress. Plain r²SCAN then relaxed its atoms once more. Each site is a random O atom of a cell. The film only relaxes about the defect, and isn't melted or annealed with it, so an impurity that was there during growth may be bonded otherwise. Our plane-wave PAW DFT code relaxed each charge at fixed volume and spin, first in r²SCAN (500 eV) from distorted starts and from the neighbouring charges' structures, and then in HSE06 (450 eV) from the best of those, at the k-point (¼, ¼, ¼), with Γ too for the band edges. Spin–orbit coupling and zero-point motion are left out. Charged cells have Kumagai and Oba's correction, and vertical levels that of Gake et al., both in our own code, with the film's dielectric constants from perturbation theory in r²SCAN, at Γ in one to three of its cells.", "known_error": "In our tests, mostly on vacancies, H and main-group guests in oxides and nitrides, a site's thermodynamic level in HSE06 moved by 0.05 eV in VASP at the same structures (root mean square), by 0.2 in a cell four times as large, and by 0.2 with 60% more starts, which moved a mean of six sites by 0.1. Most hardly moved, and a few by 1 eV or more. Those starts moved HSE06's vertical levels by 0.4 eV, and formation energies in both HSE06 and r²SCAN by 0.2, apart from two sites in Si₃N₄. Where we compared them, HSE06's gaps of such cells lay from about 1.5 eV under measured ones (SiO₂ and AlN) to about 1 over (Nb₂O₅), so whether a level near an edge is in a real film's gap isn't settled.", "check_against_measurements": "In HSE06, eleven vertical levels in amorphous oxides were 0.9 eV from measured absorption, photoemission and detrapping energies (root mean square), which misses our bar of 0.6, though an absorption also has the attraction that these leave out. The error in a change was 1.2 eV, against 2.1 for predicting none. HSE06's thermodynamic levels in two silicate glasses failed against redox potentials in melts: under 80% of pairs were in order, and changes were worse than predicting none. A melt compensates each charge and these cells don't, and the errors follow the defect's charge, by about 1 eV for each unit.", "definitions": "A level is the Fermi level at which two relaxed charges are equal in energy, whatever barrier lies between them. A vertical level keeps the atoms of its first charge, and has no attraction between electron and hole. Each method's edges are its own highest filled and lowest empty levels of the same cell with nothing added. They can be tail states, and they and the film's own traps can lie on the miscoordinated atoms that a fast quench leaves. U is the level at which a charge gains an electron less that at which it loses one. It is given only at sites where every carrier is on or beside the defect, so its mean needn't be the difference of the mean levels. A carrier counts as spread if under about half of it lies in a sphere of 15 atoms' volume. So small a cell can't hold a shallow, hydrogen-like state. A state with no unpaired electron is spin-restricted. Each method has its own state of each charge, which is the lowest that it found, except that one with a spread carrier has to be 0.7 eV lower to count, and one with a carrier trapped elsewhere 0.5 eV. Charges that weren't tried can be lower, as the film itself can trap further carriers. A bond is any contact within 0.45 Å of the covalent radii's sum that no third atom bridges at over 80°. Formation energies have the Fermi level at the method's own valence edge, and exchange atoms with N₂ molecules and O₂ molecules. They leave out what the glass itself gained, where undoing the defect shows a gain. An atom's spin or share is that in its Voronoi cell.", "charges_tried": ["+1", "0", "−1"], "site": "5 of 6", "place_angstrom": [7.26, 4.5, 8.68], "bonds_of_the_O_that_was_there_in_r2scan": "Ge at 1.74, Ge at 1.75 Å", "the_host_cells_atoms_by_number_of_bonds_in_r2scan": {"Ge": {"4": 36}, "O": {"2": 72}}, "structure_before_relaxing_made_from_the_r2scan_host": {"lattice_angstrom": [[12.326, -0.205, -0.277], [-0.206, 11.805, -0.128], [-0.279, -0.127, 11.4]], "positions_angstrom": {"Ge1": [4.34, 6.1, 3.84], "Ge2": [3.3, 0.14, 9.24], "Ge3": [2.19, 4.35, 8.9], "Ge4": [5.08, 2.06, 2.57], "Ge5": [4.16, 5.97, 7.0], "Ge6": [8.89, 7.92, 3.61], "Ge7": [11.45, 9.47, 8.55], "Ge8": [5.05, 1.23, 6.77], "Ge9": [4.36, 2.43, 10.8], "Ge10": [7.1, 5.72, 4.65], "Ge11": [1.97, 9.57, 7.82], "Ge12": [6.59, 3.94, 7.17], "Ge13": [1.63, 4.59, 3.51], "Ge14": [11.07, 9.94, 3.8], "Ge15": [8.91, 7.89, 9.43], "Ge16": [0.25, 2.47, 1.56], "Ge17": [8.96, 4.91, 8.85], "Ge18": [4.72, 11.15, 3.91], "Ge19": [4.97, 8.71, 7.75], "Ge20": [1.49, 6.27, 11.2], "Ge21": [6.52, 8.93, 5.05], "Ge22": [4.21, 7.78, 1.2], "Ge23": [-0.07, 11.8, -0.16], "Ge24": [9.91, 2.14, 8.42], "Ge25": [1.78, 11.07, 4.94], "Ge26": [0.57, 1.84, 8.25], "Ge27": [-0.16, 6.57, 2.27], "Ge28": [1.33, 9.04, 0.97], "Ge29": [6.85, 10.15, 9.62], "Ge30": [10.08, 4.5, 0.68], "Ge31": [7.22, 1.48, 10.13], "Ge32": [10.77, -0.15, 6.56], "Ge33": [2.85, 2.35, 4.96], "Ge34": [10.52, 0.23, 1.87], "Ge35": [8.05, 2.21, 1.78], "Ge36": [7.4, 8.48, 0.58], "O37": [3.23, 10.33, 4.32], "O38": [3.37, 3.57, 9.93], "O39": [3.03, 5.42, 2.92], "O40": [0.95, 1.52, 0.26], "O41": [9.11, 6.57, 8.31], "O42": [0.83, 5.72, 1.1], "O43": [0.9, 7.92, 10.92], "O44": [11.26, 3.22, 0.68], "O45": [4.82, 0.31, 2.57], "O46": [10.51, 10.1, 7.22], "O47": [8.13, 7.38, 10.91], "O48": [8.25, 8.95, 4.89], "O49": [11.92, 1.11, 2.44], "O50": [7.61, 4.64, 5.91], "O51": [4.96, 4.43, 6.87], "O52": [0.27, 5.69, 3.72], "O53": [1.84, 3.76, 5.03], "O54": [7.19, -0.01, 9.24], "O55": [3.48, 6.52, 0.2], "O56": [4.59, 0.12, 8.04], "O57": [5.86, 2.55, 9.88], "O58": [3.05, 9.11, 1.33], "O59": [0.45, 8.76, 8.11], "O60": [2.81, 5.73, 8.04], "O61": [5.49, 0.42, 5.3], "O62": [8.57, 6.21, 3.86], "O63": [5.26, 9.51, 9.26], "O64": [1.95, 0.91, 4.52], "O65": [11.51, 1.82, 9.05], "O66": [6.77, 2.4, 2.94], "O67": [8.04, 8.41, 2.18], "O68": [6.19, 7.2, 5.11], "O69": [1.93, 1.17, 9.05], "O70": [0.47, 10.14, 4.3], "O71": [5.85, 9.59, 6.51], "O72": [3.6, 6.4, 5.4], "O73": [4.69, 7.49, 2.85], "O74": [10.52, 8.55, 9.69], "O75": [5.76, 5.04, 3.75], "O76": [10.76, 0.04, 0.12], "O77": [9.85, 3.79, 7.83], "O78": [0.74, 10.65, 0.89], "O79": [4.7, 2.92, 1.1], "O80": [6.48, 2.19, 7.13], "O81": [3.96, 0.72, 10.73], "O82": [5.35, 7.01, 7.78], "O83": [0.32, 8.25, 2.21], "O84": [8.77, 2.19, 9.74], "O85": [7.5, 10.12, -0.07], "O86": [5.73, 8.04, 0.39], "O87": [-0.04, 0.96, 6.87], "O88": [5.91, 9.89, 3.72], "O89": [9.18, 1.11, 2.51], "O90": [10.6, 8.24, 3.83], "O91": [9.54, 0.94, 7.18], "O92": [7.43, 1.29, 0.43], "O93": [7.95, 9.15, 8.67], "O94": [2.52, 10.31, 9.31], "O95": [3.27, 8.54, 7.31], "O96": [9.59, 4.95, 10.46], "O97": [1.19, 3.42, 7.83], "O98": [1.78, 10.89, 6.68], "O99": [1.07, 5.17, 9.96], "O100": [1.54, 3.29, 2.34], "O101": [10.51, 5.95, 1.6], "O102": [3.54, 2.09, 6.54], "O103": [10.4, 10.38, 2.26], "O104": [-0.26, 11.12, 9.6], "O105": [10.32, 11.2, 4.77], "O106": [8.61, 3.82, 1.36], "O107": [4.12, 2.75, 3.84], "N108": [7.26, 4.5, 8.68]}}, "gap_in_hse06_ev": 5.19, "gap_in_r2scan_ev": 3.9, "levels": [{"charges": "+1/0", "above_valence_edge_in_hse06_ev": 2.02, "below_conduction_edge_in_hse06_ev": 3.18, "above_valence_edge_in_r2scan_ev": 1.0}, {"charges": "0/−1", "above_valence_edge_in_hse06_ev": 2.8, "below_conduction_edge_in_hse06_ev": 2.4, "above_valence_edge_in_r2scan_ev": 1.92}], "vertical_levels": [{"from_charge": "0", "to_charge": "+1", "above_valence_edge_in_hse06_ev": -0.06, "below_conduction_edge_in_hse06_ev": 5.26, "notes_on_hse06": ["Here it lies within the valence band."]}, {"from_charge": "0", "to_charge": "−1", "above_valence_edge_in_hse06_ev": 4.84, "below_conduction_edge_in_hse06_ev": 0.35}, {"from_charge": "−1", "to_charge": "0", "above_valence_edge_in_hse06_ev": 1.06, "below_conduction_edge_in_hse06_ev": 4.13}], "u_by_charge_in_hse06_ev": {"0": 0.78}, "states_in_hse06": [{"charge": "+1", "unpaired_electrons": 0, "carriers": "on or beside the defect", "lowest_of_the_charges_tried_at_fermi_levels": "below 2.02 eV", "formation_energy_in_hse06_ev": 2.56, "formation_energy_in_r2scan_ev": 3.45, "correction_included_in_hse06_ev": 0.3, "bonds_of_the_added_N": "O at 1.45, Ge at 1.85, Ge at 1.88 Å", "new_bonds_between_anions": ["O57–N108 at 1.45 Å"], "other_minima": [{"uncorrected_energy_over_this_in_hse06_ev": 0.74, "unpaired_electrons": 2}], "unpaired_electrons_tried_in_either_method": [0, 2], "starts": {"HSE06": 2, "r²SCAN": 16}, "largest_force_ev_per_angstrom": 0.025, "relaxed_positions_of_atoms_that_moved_over_0.15_angstrom": {"Ge2": [3.46, 0.25, 9.12], "Ge3": [2.3, 4.44, 8.83], "Ge4": [5.04, 2.01, 2.42], "Ge5": [4.05, 6.1, 6.96], "Ge8": [4.99, 1.12, 6.51], "Ge9": [4.57, 2.68, 10.66], "Ge10": [7.05, 5.78, 4.84], "Ge12": [6.28, 3.89, 7.19], "Ge16": [0.12, 2.52, 1.47], "Ge17": [8.53, 4.74, 9.24], "Ge18": [4.69, 11.11, 3.69], "Ge24": [10.08, 2.24, 8.47], "Ge26": [0.74, 1.91, 8.23], "Ge30": [10.03, 4.43, 0.91], "Ge31": [7.48, 1.44, 10.16], "Ge33": [2.72, 2.25, 4.77], "Ge35": [8.05, 2.08, 1.95], "Ge36": [7.46, 8.56, 0.71], "O37": [3.2, 10.34, 4.15], "O38": [3.76, 3.75, 9.6], "O41": [8.6, 6.37, 8.63], "O44": [11.35, 3.43, 0.4], "O45": [4.82, 0.26, 2.34], "O47": [8.33, 7.55, 11.13], "O49": [11.56, 1.38, 2.38], "O50": [7.44, 4.8, 6.24], "O51": [4.69, 4.47, 6.84], "O56": [4.62, 0.06, 7.84], "O57": [6.37, 2.92, 9.76], "O60": [2.71, 5.92, 8.04], "O61": [5.5, 0.38, 5.05], "O62": [8.53, 6.23, 4.05], "O64": [1.8, 0.82, 4.38], "O65": [11.71, 2.01, 9.01], "O69": [2.09, 1.3, 9.14], "O70": [0.48, 9.98, 4.51], "O73": [4.78, 7.35, 2.81], "O74": [10.54, 8.31, 9.42], "O75": [5.74, 5.0, 3.98], "O76": [10.75, -0.14, 0.16], "O77": [9.68, 3.91, 8.19], "O78": [0.88, 10.61, 0.84], "O79": [4.77, 3.01, 0.96], "O80": [6.3, 2.17, 6.95], "O81": [4.46, 0.98, 10.38], "O84": [9.08, 1.94, 9.88], "O87": [0.11, 0.95, 6.93], "O89": [8.88, 0.62, 2.37], "O91": [9.71, 1.14, 7.16], "O92": [7.3, 1.64, 0.41], "O94": [2.58, 10.48, 9.3], "O96": [8.74, 4.66, 10.95], "O97": [1.38, 3.46, 7.75], "O98": [1.94, 10.96, 6.64], "O99": [1.24, 4.96, 10.1], "O102": [3.46, 1.94, 6.31], "O103": [10.63, 10.34, 2.31], "O106": [9.01, 3.52, 2.01], "O107": [3.96, 2.63, 3.61], "N108": [6.8, 4.05, 8.97]}}, {"charge": "0", "unpaired_electrons": 1, "carriers": "on or beside the defect", "lowest_of_the_charges_tried_at_fermi_levels": "above 2.02 eV and below 2.80 eV", "formation_energy_in_hse06_ev": 4.57, "formation_energy_in_r2scan_ev": 4.45, "bonds_of_the_added_N": "Ge at 1.83, Ge at 1.84 Å", "atoms_with_most_spin": [{"atom": "N108", "spin": 0.9}], "unpaired_electrons_tried_in_either_method": [1], "starts": {"HSE06": 1, "r²SCAN": 16}, "largest_force_ev_per_angstrom": 0.022, "relaxed_positions_of_atoms_that_moved_over_0.15_angstrom": {"N108": [7.12, 4.63, 8.8]}}, {"charge": "−1", "unpaired_electrons": 0, "lowest_of_the_charges_tried_at_fermi_levels": "above 2.80 eV", "formation_energy_in_hse06_ev": 7.37, "formation_energy_in_r2scan_ev": 6.37, "correction_included_in_hse06_ev": 0.23, "bonds_of_the_added_N": "Ge at 1.78, Ge at 1.81, Ge at 1.95 Å", "unpaired_electrons_tried_in_either_method": [0], "starts": {"HSE06": 1, "r²SCAN": 8}, "largest_force_ev_per_angstrom": 0.029, "relaxed_positions_of_atoms_that_moved_over_0.15_angstrom": {"Ge8": [4.98, 1.12, 6.68], "Ge9": [4.22, 2.38, 10.74], "Ge12": [6.66, 3.75, 7.11], "Ge14": [10.92, 10.11, 3.84], "Ge16": [0.12, 2.56, 1.45], "Ge17": [8.86, 4.81, 9.06], "Ge18": [4.57, 11.05, 3.76], "Ge24": [10.1, 2.23, 8.62], "Ge29": [6.87, 10.46, 9.6], "Ge31": [7.19, 2.1, 9.74], "Ge32": [10.77, 0.06, 6.56], "Ge34": [10.32, 0.22, 1.61], "Ge35": [7.97, 2.36, 1.6], "Ge36": [7.4, 8.71, 0.57], "O37": [3.04, 10.27, 4.06], "O38": [3.01, 3.54, 10.2], "O41": [8.7, 6.47, 8.47], "O42": [0.99, 5.82, 1.15], "O44": [11.44, 3.53, 0.36], "O46": [10.51, 10.34, 7.28], "O47": [8.2, 7.64, 10.97], "O49": [11.44, 1.4, 2.25], "O54": [7.09, 0.31, 9.3], "O57": [5.4, 2.42, 9.46], "O59": [0.43, 8.82, 7.93], "O60": [2.97, 5.67, 8.1], "O61": [5.23, 0.26, 5.2], "O65": [11.69, 1.65, 9.05], "O69": [2.05, 1.12, 8.88], "O70": [0.29, 10.24, 4.38], "O74": [10.51, 8.39, 9.4], "O76": [10.82, -0.17, -0.03], "O77": [10.23, 3.97, 8.34], "O78": [0.84, 10.71, 1.0], "O79": [4.55, 2.85, 1.05], "O80": [6.44, 2.05, 6.76], "O84": [9.02, 1.94, 9.94], "O85": [7.43, 10.34, -0.07], "O88": [5.75, 9.77, 3.68], "O89": [8.71, 0.79, 1.78], "O90": [10.5, 8.4, 3.86], "O91": [9.68, 1.27, 7.18], "O92": [7.18, 2.48, 0.08], "O93": [7.98, 9.38, 8.72], "O96": [9.02, 4.97, 10.79], "O98": [1.89, 10.86, 6.58], "O99": [1.04, 5.41, 9.86], "O100": [1.37, 3.25, 2.4], "O101": [10.63, 6.05, 1.61], "O104": [-0.08, 10.94, 9.67], "O105": [10.18, 11.37, 4.81], "O106": [9.05, 3.7, 1.9], "N108": [7.46, 3.72, 8.71]}}]}